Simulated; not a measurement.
{"formula": "Ca6PtAu", "space_group": "Amm2", "property": "Mössbauer parameters", "of": {"nucleus": "197Au"}, "method": {"name": "r²SCAN", "program": "dft", "known_error": "Those of linear gold(I) were 11 to 38% too small, and those of square-planar gold(III) up to 1.9 mm/s off, most of all where the measured one is near zero."}, "notes": ["Spin–orbit coupling is left out, which can move the gradients at and beside Pt and Au. In our tests it moved some heavy elements' by next to nothing, and Bi's in Bi₂Se₃ by over half.", "The line was fitted to shifts from −1.47 to +2.45 mm/s, so one outside that range may be further off."], "structure": {"cell": {"a": 9.447, "b": 4.126, "c": 13.081}, "sites": [["Ca", "2a", 0, 0, 0], ["Ca", "2b", 0.5, 0, 0.1553], ["Ca", "4c", 0.1789, 0, 0.7323], ["Ca", "4c", 0.31, 0, 0.4337], ["Pt", "2a", 0, 0, 0.3409], ["Au", "2b", 0.5, 0, 0.8256]], "relaxed_in": "r²SCAN", "starting_structure": "a guess, made by putting other elements into another crystal's structure, and relaxing or resizing it with learned potentials"}, "values": {"sites": {"Au": {"isomer_shift_mm_per_s": null, "quadrupole_splitting_mm_per_s": 1.11, "Vzz_1e21_V_per_m2": 10.5, "asymmetry": 0.01, "Vzz_axis": "along b"}}}, "ground_state": {"method": "r²SCAN", "program": "dft", "energy_above_hull_meV_per_atom": 11, "magnetic_order": null}, "notes_on_the_results": {"notes": ["The parameters are for atoms at rest. Velocities are for the γ ray of 77.3 keV. The splitting has the sign of eQVzz, for the ground level's tabulated quadrupole moment Q of +547 mb (Stone, IAEA, INDC(NDS)-0833, 2021).", "At Au the isomer shift comes out as +7.07 mm/s.", "By Löwdin's projections in the DFT code, Au's d orbitals hold 9.68 electrons, and dxy + dx²−y² − (dxz + dyz)/2 − dz² is 0.00, with z along the axis of Vzz. These counts move charge from anions to cations, so they compare only between sites with like neighbours, and to about 0.03 electron. A positive imbalance makes Vzz more positive, but uneven p orbitals, which aren't counted, often outweigh it.", "The isomer shift is against a source in Pt, from the density at the nucleus by a straight line that is fitted to the measured shifts of 12 sites. It misses those by nearly a fifth of their range, so the shift isn't given as a value."]}, "run_times": {"this_property": ["r²SCAN single point with electric field gradients (8 atoms, 1,600 k-points): 2.8 min on 4 vCPUs (Intel Xeon).", "r²SCAN single point with electric field gradients on a coarser k-mesh as a check (8 atoms, 800 k-points): 61 s on 4 vCPUs (Intel Xeon).", "r²SCAN single point (8 atoms, 400 k-points): 51 s on 4 vCPUs (AMD EPYC).", "Together these used 19 vCPU-minutes."]}}